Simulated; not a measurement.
{"formula": "MoSeS", "space_group": "P-3m1", "property": "point defect", "of": {"defect": "interstitial H"}, "method": {"name": "HSE06 supercell at one k-point, with the atoms held where r²SCAN+rVV10 left them after a search in PBEsol, and corrected for its size", "program": "VASP 6.6.1, with our DFT code for the band gap and the permittivities, and pydefect 0.10.1 for the correction", "known_error": "Hydrogen's levels were 0.09 eV from measured ones on average in eight semiconductors."}, "notes": ["Charges from +1 to −1 were calculated, in a supercell of 54 atoms whose images lie 9.7 Å apart. There, at one mean-value k-point, away from Γ, VASP relaxed 13 defect structures with PBEsol, and then, with r²SCAN+rVV10, the best at each charge that the defect held. A relaxation stops, often at its first step in the second functional, once it is predicted to gain under 4 meV more in the first or 8 meV in the second, and that gain is counted. One that runs out of steps may have up to 50 meV left. The size correction (after Kumagai and Oba) uses a static permittivity of 6.3 to 15.8 by axis.", "Only its likeliest places were calculated, so a lower one may have been missed. Only the nearest neighbours are listed, so longer bonds may be left out."], "caution": "Some of these results are doubtful; see the notes after them.", "values": {"host_band_gap_eV": 1.26, "stable_charges": [1, 0], "transition_levels": [{"charges": "+1/0", "above_valence_band_eV": null, "below_conduction_band_eV": null}]}, "structure": {"cell": {"a": 3.238, "c": 12.775}, "sites": [["Mo", "2d", "1/3", "2/3", 0.2401], ["Se", "2d", "1/3", "2/3", 0.6276], ["S", "2d", "1/3", "2/3", 0.8791]], "relaxed_in": "r²SCAN+rVV10", "starting_structure": "a calculated one from the Open Quantum Materials Database"}, "ground_state": {"method": "r²SCAN+rVV10", "program": "our DFT code", "energy_above_hull_meV_per_atom": 10, "magnetic_order": "none"}, "notes_on_the_results": {"notes": ["VASP then ran HSE06 on four of the defect's structures and on the perfect cell, with the atoms held. Those are the states that were stable in r²SCAN or might become so, and the hybrid hasn't tested any other charge. The valence-band top is the perfect cell's highest level, moved by r²SCAN's step from its k-point to the true top, and the gap of 1.3 eV is HSE06's by our DFT code.", "A carrier is widely spread in the hybrid. In so small a cell its exchange with itself and the size correction then make its level too deep, so that isn't settled.", "As the Fermi level rises through the gap, the defect's charge goes from +1 to 0. (+1/0) isn't settled, and came out 1.09 eV above the valence-band top and 0.17 eV below the conduction-band bottom. No negative state was found to be stable in the gap (though the crossing (0/−1) lies only 0.12 eV inside the conduction band).", "Counting from the valence-band top, the study from r²SCAN+rVV10's energies, in the same gap, has (+1/−1) at 1.11 eV.", "At a charge of +1, it has 1 S at 1.38 Å. At a charge of 0, with one unpaired electron and 68% of the atoms' spin on two Mo, it has 1 S at 1.36 Å.", "At a charge of 0 a carrier has a wide orbital, which in so small a cell gains up to 0.13 eV too much by exchange with itself, so it may be bound that much less.", "In r²SCAN another spin lay about as low at a charge of −1. The hybrid wasn't run with that spin, so such a charge may be more stable than it seems here.", "The remaining notes are on the crystal's structure and ground state.", "At its size, the gap in r²SCAN+rVV10 is typically 20 to 40% too narrow, by our tests, and can be under half the real one."]}, "run_times": {"this_property": ["Our DFT code, r²SCAN single point, 2 runs (6 atoms): 5 s (98 k-points) and 9 s (432 k-points) on 4 vCPUs.", "Our DFT code, r²SCAN single point with band energies, 3 runs (6 atoms, 225 k-points): from 5 s (bands at 21 k-points) to 13 s (bands at 179 k-points) on 4 vCPUs (AMD EPYC), summing to 26 s.", "Our DFT code, HSE06 single point with band energies (6 atoms, 225 k-points, bands at 1 k-point): 59 s on 16 vCPUs (AMD EPYC).", "Our DFT code, HSE06 single point (6 atoms, 225 k-points): 38 s on 16 vCPUs (AMD EPYC).", "Our DFT code, r²SCAN single point with band energies (6 atoms, 225 k-points, bands at 4 k-points): 6 s on 4 vCPUs (AMD EPYC).", "Our DFT code, r²SCAN DFPT Γ-point phonons, permittivity and Born charges with their ground state (6 atoms, 225 k-points, further k-points of its own for the field's response): 25 s on 16 vCPUs (AMD EPYC).", "pydefect, finite-size charge corrections, 19 runs: 2 to 3 s each on 4 vCPUs, summing to 41 s.", "Its runs, timed or not, include those on the perfect crystal, and the semilocal search for the defect's structures."]}}